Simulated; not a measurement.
{"material": "KCu2Se2", "space_group": "I4/mmm (139)", "method": "Plane-wave PAW DFT in our DFT code, on a perfect, fully ordered crystal, which may really be disordered, or stable only at another pressure or temperature. The main method, r²SCAN, relaxed it at 0 K within its space group, and searched its primitive cell for a lower electronic or magnetic state. Its Fermi surface is in r²SCAN, PBEsol, LAK (the meta-GGA of Lebeda, Aschebrock and Kümmel), HSE06 and r²SCAN with spin–orbit coupling, all from that structure and any moments, with no further search. Spin–orbit coupling is left out unless it's named. The interpolated bands were cut into sheets at a row of energies, for a thermal mean at 295 K, and Chambers's formula was summed over the electrons' semiclassical orbits on them, without magnetic breakdown. Except in any section on phonons, the scattering isn't calculated. Every state is assumed to have either the same mean free path λ or the same relaxation time, whose size then cancels from the weak-field Hall coefficient.", "definitions": "The Hall tensor R is that of E = (R B) × J, and is negative for electrons. Its mean is a third of its trace. The Hall density is 1/|eR|, from that mean, and counts the carriers only for a single round pocket. ρλ is the resistivity times an equal path, and its mean is that of the mean conductivity. The Hall mobility is the size of the mean R over the mean resistivity, so in an anisotropic metal it mixes directions. It's left out where the anisotropy is extreme, or puts it above the mobility for every choice of axes. The ballistic conductance is per area of the named plane. x lies along a, y in the plane of a and b, and z at right angles to both.", "tests": "Our tests, as shares of a Hall tensor's largest component (or of 0.5e-10 m³/C, if that is more), for assumed scattering: in the main method, finer meshes and sheets moved about 4,000 metals' tensors at 0 K by a median 0.3%, about one in 100 by over 10%, and the worst by 56%. Our own sum over the triangles stands in for the orbits where the usual sheets failed, where ρλ differs over tenfold between directions, or where the tensors at 0 and 295 K lie very far apart. In PBEsol, VASP with BoltzTraP2 repeated 131 cells of up to 8 atoms within a median 2.5% for equal paths and 5% for equal times, though a tenth were over about 20% off, and the worst 73%. The finer settings moved the mean transverse magnetoresistance at 100 T nm by a median 0.3% of itself and up to 20%, where it's over 0.001%. HSE06's k-mesh is twice as coarse as the others', and neither it nor the phonons' meshes were tested.", "lab_check": "Our Hall coefficients missed their lab check, which was fixed beforehand for equal paths. In 15 nonmagnetic compounds at room temperature, two of them silicides and none an aluminide, the main method's differed from the measured ones by a median 59%, with one sign wrong, and 5 of 14 elements' signs were wrong too. For equal times the compounds' differed by 57%, with no sign wrong. With the phonons' own scattering they differed by 39%, with no sign wrong, in the 14 that gave a value. Most of the measurements are of films or were read off figures, and three doubtful ones were left out. Other studies of three of our worst misses, which we looked for only afterwards, differ from those used by up to tenfold and lie nearer to ours, so these figures may overstate our errors up to twofold.", "doubts": ["Some of these results are doubtful; see the notes after them."], "with_the_phonons'_scattering": "Its phonons weren't calculated, so its stability is unchecked too.", "Hall_coefficient_at_295_K_for_assumed_scattering_1e-10_m3_C": {"r²SCAN": {"equal_mean_free_paths": {"field along a": 5.94, "field along c": 2.59, "mean": 4.83}, "equal_relaxation_times": {"field along a": 7.78, "field along c": 2.89, "mean": 6.15}}, "PBEsol": {"equal_mean_free_paths": {"field along a": 6.1, "field along c": 2.04, "mean": 4.75}, "equal_relaxation_times": {"field along a": 8.7, "field along c": 2.41, "mean": 6.61}}, "LAK": {"equal_mean_free_paths": {"field along a": 5.52, "field along c": 2.98, "mean": 4.67}, "equal_relaxation_times": {"field along a": 6.39, "field along c": 3.23, "mean": 5.34}}, "HSE06": {"equal_mean_free_paths": {"field along a": 3.93, "field along c": 2.23, "mean": 3.36}, "equal_relaxation_times": {"field along a": -1.38, "field along c": 2.99, "mean": 0.077}}, "r²SCAN with spin–orbit coupling": {"equal_mean_free_paths": {"field along a": 5.91, "field along c": 2.67, "mean": 4.83}, "equal_relaxation_times": {"field along a": 3.92, "field along c": 2.89, "mean": 3.58}}}, "its_mean_for_equal_paths": {"sign": "All 5 methods with a value have it positive, though they share that assumption.", "range_across_methods_1e-10_m3_C": 1.47, "as_percent_of_their_mean_size": 33.0}, "from_that_mean": {"r²SCAN": {"sign": "as of holes", "Hall_density_1e22_per_cm3": 1.29, "Hall_density_per_atom": 0.277, "Hall_mobility_for_each_nm_of_path_cm2_V_s": 2.0}, "PBEsol": {"sign": "as of holes", "Hall_density_1e22_per_cm3": 1.31, "Hall_density_per_atom": 0.281, "Hall_mobility_for_each_nm_of_path_cm2_V_s": 1.97}, "LAK": {"sign": "as of holes", "Hall_density_1e22_per_cm3": 1.34, "Hall_density_per_atom": 0.286, "Hall_mobility_for_each_nm_of_path_cm2_V_s": 1.93}, "HSE06": {"sign": "as of holes", "Hall_density_1e22_per_cm3": 1.86, "Hall_density_per_atom": 0.397, "Hall_mobility_for_each_nm_of_path_cm2_V_s": 1.35}, "r²SCAN with spin–orbit coupling": {"sign": "as of holes", "Hall_density_1e22_per_cm3": 1.29, "Hall_density_per_atom": 0.277, "Hall_mobility_for_each_nm_of_path_cm2_V_s": 1.95}}, "by_band_in_r²SCAN_for_equal_paths": {"about": "The bands near the Fermi level, upwards in energy, but for those with next to no part. Two that a screw axis sticks together on a face of the zone count as one.", "bands": [{"percent_of_the_conductivity": 6.1, "part_of_the_mean_Hall_coefficient_1e-10_m3_C": 3.62}, {"percent_of_the_conductivity": 27.3, "part_of_the_mean_Hall_coefficient_1e-10_m3_C": 2.21}, {"percent_of_the_conductivity": 66.6, "part_of_the_mean_Hall_coefficient_1e-10_m3_C": -1.01}]}, "magnetoresistance": {"about": "The rise of the resistivity in a field, in % and to no finer than 0.001, for equal paths. It depends only on the field times the path. A mean is over fields and currents along x, y and z. These values have no lab check.", "transverse_mean": {"r²SCAN": {"100 T nm": 1.0, "1000 T nm": 40.0}, "PBEsol": {"100 T nm": 1.0, "1000 T nm": 43.0}, "LAK": {"100 T nm": 1.1, "1000 T nm": 39.0}, "HSE06": {"100 T nm": 1.4, "1000 T nm": 41.0}, "r²SCAN with spin–orbit coupling": {"100 T nm": 0.91, "1000 T nm": 41.0}}, "longitudinal_mean": {"r²SCAN": {"100 T nm": 0.28, "1000 T nm": 4.4}, "PBEsol": {"100 T nm": 0.32, "1000 T nm": 5.2}, "LAK": {"100 T nm": 0.26, "1000 T nm": 4.1}, "HSE06": {"100 T nm": 0.31, "1000 T nm": 4.7}, "r²SCAN with spin–orbit coupling": {"100 T nm": 0.23, "1000 T nm": 4.2}}, "in_r²SCAN_at_100_T_nm": {"field along x": {"current along x": 0.075, "current along y": 0.27, "current along z": 2.2}, "field along y": {"current along x": 0.27, "current along y": 0.075, "current along z": 2.2}, "field along z": {"current along x": 0.66, "current along y": 0.66, "current along z": 0.7}}}, "Fermi_surface": {"r²SCAN": {"rho_lambda_1e-16_ohm_m2": {"along a": 17.6, "along c": 94.2, "mean": 24.1}, "mean_speed_1e5_m_s": 3.45, "ballistic_conductance_1e15_S_m2": {"(001)": 0.128, "(100)": 0.377, "(110)": 0.377, "(101)": 0.367, "(111)": 0.372}}, "PBEsol": {"rho_lambda_1e-16_ohm_m2": {"along a": 17.6, "along c": 93.4, "mean": 24.1}, "mean_speed_1e5_m_s": 3.49, "ballistic_conductance_1e15_S_m2": {"(001)": 0.13, "(100)": 0.376, "(110)": 0.379, "(101)": 0.366, "(111)": 0.373}}, "LAK": {"rho_lambda_1e-16_ohm_m2": {"along a": 17.6, "along c": 98.2, "mean": 24.3}, "mean_speed_1e5_m_s": 3.4, "ballistic_conductance_1e15_S_m2": {"(001)": 0.125, "(100)": 0.375, "(110)": 0.375, "(101)": 0.365, "(111)": 0.369}}, "HSE06": {"rho_lambda_1e-16_ohm_m2": {"along a": 17.5, "along c": 155.0, "mean": 24.8}, "mean_speed_1e5_m_s": 5.04, "ballistic_conductance_1e15_S_m2": {"(001)": 0.0971, "(100)": 0.366, "(110)": 0.38, "(101)": 0.355, "(111)": 0.374}}, "r²SCAN with spin–orbit coupling": {"rho_lambda_1e-16_ohm_m2": {"along a": 17.7, "along c": 116.0, "mean": 24.7}, "mean_speed_1e5_m_s": 3.36, "ballistic_conductance_1e15_S_m2": {"(001)": 0.113, "(100)": 0.374, "(110)": 0.37, "(101)": 0.364, "(111)": 0.364}}}, "at_0_K": {"Hall_coefficient_1e-10_m3_C": {"r²SCAN": {"equal_mean_free_paths": {"field along a": 5.11, "field along c": 1.92, "mean": 4.05}, "equal_relaxation_times": {"field along a": 7.92, "field along c": 2.85, "mean": 6.23}}}, "largest_change_of_a_component_with_finer_meshes_and_sheets_in_r²SCAN": {"equal_mean_free_paths": {"1e-10_m3_C": 0.004, "percent_of_the_largest_component": 0.1}, "equal_relaxation_times": {"1e-10_m3_C": 0.034, "percent_of_the_largest_component": 0.4}}}, "copper_calculated_likewise": {"Hall_coefficient_at_295_K_1e-10_m3_C": {"with_the_phonons'_scattering": {"r²SCAN": -0.399, "PBEsol": -0.389, "RPBE": -0.477}, "equal_mean_free_paths": {"r²SCAN": -0.357, "PBEsol": -0.358, "LAK": -0.35, "HSE06": -0.375}, "equal_relaxation_times": {"r²SCAN": -0.452, "PBEsol": -0.453, "LAK": -0.444, "HSE06": -0.472}}, "transverse_magnetoresistance_at_100_T_nm_percent": {"r²SCAN": 0.027, "PBEsol": 0.027, "LAK": 0.027, "HSE06": 0.028}}, "structure_in_r²SCAN": {"conventional_cell": {"lengths_A": [3.9243, 3.9243, 13.9024], "angles_deg": [90.0, 90.0, 90.0]}, "primitive_vectors_A": [[-1.9622, 1.9622, 6.9512], [1.9622, -1.9622, 6.9512], [1.9622, 1.9622, -6.9512]], "fractional_sites": [["K", 0.0, 0.0, 0.0], ["Cu", 0.75, 0.25, 0.5], ["Cu", 0.25, 0.75, 0.5], ["Se", 0.3557, 0.3557, 0.0], ["Se", 0.6443, 0.6443, 0.0]]}, "notes_on_the_results": {"doubts": ["In HSE06 the program warned of a possible lower state, with a gap or unpaired spins, though true metals can get that warning too. None was searched for.", "In r²SCAN its ρλ differs 5.4-fold between directions, so a polycrystal's Hall coefficient can lie far from this mean."]}, "run_times": ["r²SCAN relaxation of the crystal, with a search for lower electronic states, in our DFT code (5 atoms): 480 s on 16 vCPUs (AMD EPYC).", "r²SCAN Fermi sheets at 295 K, with their orbits in a magnetic field, in our DFT code (5 atoms): 234 s on 16 vCPUs (Intel Xeon).", "r²SCAN Fermi sheets at 0 K, with their orbits in a magnetic field, in our DFT code, 2 runs (5 atoms): 44 to 90 s each on 16 vCPUs (AMD EPYC, Intel Xeon).", "PBEsol Fermi sheets at 295 K, with their orbits in a magnetic field, in our DFT code (5 atoms): 52 s on 16 vCPUs (AMD EPYC).", "LAK Fermi sheets at 295 K, with their orbits in a magnetic field, in our DFT code (5 atoms): 69 s on 16 vCPUs (AMD EPYC).", "HSE06 Fermi sheets at 295 K, with their orbits in a magnetic field, in our DFT code (5 atoms): 328 s on 16 vCPUs (Intel Xeon).", "r²SCAN with spin–orbit coupling Fermi sheets at 295 K, with their orbits in a magnetic field, in our DFT code (5 atoms): 273 s on 16 vCPUs (Intel Xeon)."]}